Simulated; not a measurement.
{"formula": "SrNiO3", "space_group": "P6_3/mmc", "property": "band gap", "method": {"name": "HSE06, without phonons or spin–orbit coupling, but for the values that name the coupling", "program": "dft", "known_error": "In our tests on eight compounds of Cr, Fe, Co or Ni without moments, HSE06's gap was always wider than the measured one, by 0.5 to 2.3 eV, about as much as it lay above plain r²SCAN's."}, "notes": ["If this gap lies between the filled and the empty d levels of Ni, HSE06 may overstate it, since in pyrite it sets such levels over 1 eV farther apart than GW does (Zhang and Jiang, 2021, Front. Chem. 9, 747972).", "HSE06's band edges were sought on its k-mesh, at points where the ground state's bands lie at or near their edges, and where its own levels pointed to a narrower gap. So a place that symmetry doesn't fix is usually taken from those bands, and is only rough.", "Coordinates of k are in the reciprocal axes of the conventional cell."], "caution": "The crystal's structure or ground state is in some doubt; see the notes after the results.", "values": {"band_gap_eV": 3.03, "gap_type": "indirect", "valence_top_at": "Γ", "conduction_bottom_at": "near k = (0.5, 0, 0.39)", "least_direct_gap_eV": 3.2, "least_direct_gap_at": "Γ", "band_gap_with_spin_orbit_eV": 3.02}, "structure": {"cell": {"a": 5.379, "c": 4.734}, "sites": [["Sr", "2c", "1/3", "2/3", 0.25], ["Ni", "2a", 0, 0, 0], ["O", "6h", 0.8459, 0.6918, 0.25]], "relaxed_in": "r²SCAN+U (U = 2.4 eV on Ni)", "starting_structure": "a calculated one from the Materials Cloud three-dimensional crystals database, as copied in the data set Massive Atomic Diversity"}, "ground_state": {"method": "r²SCAN+U", "program": "dft", "energy_above_hull_meV_per_atom": 17, "band_gap_eV": 1.75, "magnetic_order": "none"}, "notes_on_the_results": {"notes": ["The gap with spin–orbit coupling is HSE06's, less the 0.01 eV that the coupling takes from the gap in r²SCAN on this structure.", "The remaining notes are on the crystal's structure and ground state.", "The crystal lies 17 meV per atom above another structure of this formula, one from our own calculations in space group Pnma."]}, "run_times": {"this_property": ["HSE06 single point with band energies (10 atoms, 5×5×5 k-mesh, bands at 2 k-points): 25 s on 16 vCPUs (AMD EPYC).", "r²SCAN single point, 2 runs (10 atoms): 2 s (5×5×5 k-mesh) and 5 s (392 k-points) on 4 vCPUs (AMD EPYC).", "r²SCAN single point with band energies, 2 runs (10 atoms, 5×5×5 k-mesh): 6 s (bands at 23 k-points) and 19 s (bands at 70 k-points) on 4 vCPUs.", "r²SCAN+SOC single point with band energies (10 atoms, 5×5×5 k-mesh, with a search for the band edges): 44 s on 16 vCPUs (AMD EPYC).", "Together these used 21 vCPU-minutes.", "Of these, the runs added for a hybrid functional used 6.7 vCPU-minutes.", "Of these, the runs added for a study of the band edges with spin–orbit coupling used 14 vCPU-minutes."]}}